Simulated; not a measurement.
{"formula": "Be2PtBr8", "space_group": "C2/m", "property": "refractive index and optical absorption", "method": {"name": "r²SCAN+rVV10 by independent particles, moved to HSE06's gap, without excitons, local fields, phonons or spin–orbit coupling", "program": "dft", "known_error": "In our tests on 54 crystals with direct gaps over 1.2 eV, it missed the refractive index measured below the gap by 3% on average, while Abbe numbers were about a quarter too high, and absorption near the edge was often only half the measured."}, "notes": ["Local fields would lower the index and the absorption most for light polarised perpendicular to its chains. If p, d or f levels of Pt form a band edge, spin–orbit coupling mixes them, which can brighten a weak or forbidden transition, though not one that parity forbids, and can shrink the spread between polarisations.", "The onsets share the error of HSE06's gap. In our tests on nine compounds of Pd, Pt or Ir without moments, none an oxide, fluoride or chloride, HSE06 missed the measured gap by 0.3 eV on average, either way.", "Coordinates of k are in the reciprocal axes of the conventional cell.", "The remaining notes are on the crystal's structure and ground state.", "In our tests on compounds of Rh, Ir, Pd, Pt or Au with oxygen or a halogen, the gap in r²SCAN+rVV10 was typically 30 to 50% narrower than HSE06's, which may itself be too wide."], "structure": {"cell": {"a": 12.859, "b": 7.597, "c": 6.003, "beta": 89.34}, "sites": [["Be", "4i", 0.1678, 0, 0.4056], ["Pt", "2a", 0, 0, 0], ["Br", "4i", 0.1654, 0, 0.7748], ["Br", "4i", 0.328, 0, 0.3462], ["Br", "8j", 0.0815, 0.222, 0.2481]], "relaxed_in": "r²SCAN+rVV10", "starting_structure": "a calculated one from the Alexandria database"}, "values": {"refractive_index_at_long_wavelengths": 2.43, "electronic_permittivity": 5.91, "refractive_index_at_589_nm": 3.03, "refractive_index_at_589_nm_by_polarisation": {"along b": 2.77, "at 19° from a": 3.06, "at 19° from c": 3.23}, "birefringence_at_long_wavelengths": 0.253, "birefringence_at_589_nm": 0.453, "abbe_number": null, "onset_of_direct_absorption_at_1_per_μm_eV": 2.35, "onset_above_band_gap_eV": 0.09, "onset_of_direct_absorption_at_10_per_μm_eV": 2.51, "direct_absorption_at_589_nm_per_μm": 0, "efficiency_of_an_ideal_solar_cell_0.5_μm_thick_by_direct_absorption_percent": 14.8}, "ground_state": {"method": "r²SCAN+rVV10", "program": "dft", "energy_above_hull_meV_per_atom": 24, "magnetic_order": "none"}, "notes_on_the_results": {"notes": ["Every transition is moved up by 0.69 eV, which makes the least direct gap 2.33 eV, as in HSE06. The band gap in HSE06 is 2.26 eV, and without phonons nothing is absorbed between the two.", "The transition across r²SCAN+rVV10's least direct gap, at a point near k = (0.56, 0, 0.19), is weak: its Kane energy 2|p|²/m is 0.08 eV, as a mean over polarisations. The first transition at that point whose mean Kane energy is 1 eV or more lies 0.36 eV higher.", "Some polarisation reaches 1 per μm at 2.33 eV, and at 2.43 eV all of them do, a spread of 0.10 eV. The first polarisation lies along b and the last nearly perpendicular to the ab plane, 90° apart.", "Up to 9 eV, the mean ε₂, smoothed by 0.1 eV, has peaks of 19 at 2.8 eV, 2.7 at 3.7 eV, 2.1 at 5.9 eV and 2.0 at 6.7 eV.", "The mean index rises by 1.8199 from 656 to 486 nm, for an Abbe number of 1.1, which doesn't count, since the crystal absorbs at or near those wavelengths.", "Sunlight (AM1.5G) offers 9.5 mA/cm² above the band gap of 2.26 eV, of which a film 500 nm thick on a mirror, with no reflection at its front, absorbs 8.2 by direct transitions. With only the radiative loss of a perfect absorber with that gap, a film's efficiency would be 14.8%.", "Spin–orbit coupling, which is left out, narrows the band gap by 0.09 eV, but hardly changes the least direct one."]}, "run_times": {"this_property": ["HSE06 single point with band energies (11 atoms, 36 k-points, bands at 8 k-points): 20 s on 16 vCPUs (Intel Xeon).", "r²SCAN+rVV10 single point with independent-particle optics (11 atoms, 60 k-points, 97 bands, k·p interpolation between the k-points): 42 s on 4 vCPUs (Intel Xeon).", "r²SCAN+rVV10 single point with independent-particle optics (11 atoms, 60 k-points, 1 k-point for the optics, 26 empty bands): 24 s on 4 vCPUs (Intel Xeon).", "Together these used 9.7 vCPU-minutes."]}}